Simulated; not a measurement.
{"formula": "K4AuO4", "space_group": "I4/m", "property": "magnetic ground state among collinear orders", "method": {"name": "r²SCAN", "program": "dft", "known_error": "On insulators without a U in our tests, it told rightly whether a magnet has a net moment or is an antiferromagnet in 124 of 135, missed measured ordered moments by 0.4 μB on average, and gave an order to 9 of 22 that really have none. Its competing phases and elements may have used any of our builds. Put on one zero, their energies agreed within 0.13 meV per atom in nine of ten, but about one magnetic run in fifty ended in another state."}, "notes": ["The moments are spins alone, and a site's is that within a sphere whose radius is about 0.4 of its atom's shortest bond.", "The values with spin–orbit coupling rest on a further run, with no atom moved and the spins started along c. All the others leave it out.", "The ground state's two gaps alone don't show whether spin–orbit coupling has inverted the bands."], "caution": "Some of these results are doubtful; see the notes after them.", "structure": {"cell": {"a": 7.816, "c": 5.411}, "sites": [["K", "8h", 0.2022, 0.4083, 0], ["Au", "2a", 0, 0, 0], ["O", "8h", 0.0784, 0.7588, 0]], "relaxed_in": "r²SCAN", "starting_structure": "a calculated one from the Alexandria database"}, "values": {"magnetic_order": "ferromagnetic", "kind_of_order_is_decided_in_this_method": true, "net_moment_μB_per_formula_unit": 1.0, "magnetisation_T": 0.071, "site_moments_μB": {"Au": 0.24, "O": 0.16}, "with_spin_orbit": {"sizes_of_spin_moments_μB": {"Au": 0.17, "O": 0.11}, "net_spin_moment_μB_per_formula_unit": 0.71}, "without_it_on_the_same_k_points": {"sizes_of_spin_moments_μB": {"Au": 0.24, "O": 0.16}, "net_spin_moment_μB_per_formula_unit": 1.0}, "list_of_orders": [{"order": "parallel spins", "energy_meV_per_magnetic_atom": 0}, {"order": "spins opposed in all of the Au–Au pairs at 5.41 Å and half at 6.15 Å", "energy_meV_per_magnetic_atom": 2.3}, {"order": "spins opposed in none of the Au–Au pairs at 5.41 Å and half at 6.15 Å", "energy_meV_per_magnetic_atom": 2.4}, {"order": "spins opposed in half of the Au–Au pairs at 5.41 Å and 3/4 at 6.15 Å", "energy_meV_per_magnetic_atom": 3.3}]}, "ground_state": {"method": "r²SCAN", "program": "dft", "energy_above_hull_meV_per_atom": 57}, "notes_on_the_results": {"notes": ["By their coarse meshes of k-points, the list's energies can be several meV off.", "This is the lowest state found from six collinear starts. The list's distances and energies, per Au, are from rougher runs with fewer k-points, on the structure relaxed from parallel spins. With the full k-points, and relaxed only where that promised a gain, the best other state lies 2.3 meV per Au higher. The list leaves out further states, from +4.5 up.", "In r²SCAN, a gap as narrow as this crystal's is often half the real one, or less."]}}